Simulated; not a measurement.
{"material": "rutile TiO₂ with 1 Gd for Ti and 1 F for O in 16 formula units, in the lowest arrangement found, stress-free", "wanted": "its energy against competing phases", "series": ["rutile TiO₂ with 1 M for Ti and 1 F for O in 16 formula units, in the lowest arrangement found, stress-free: M changes", "rutile TiO₂ with n times 1 Gd for Ti and 1 F for O, in the lowest arrangement found, stress-free: the share changes", "rutile TiO₂ with 1 Gd for Ti in 16 formula units, made neutral, in the lowest arrangement found, stress-free: what makes it neutral changes"], "method": "Plane-wave PAW DFT in VASP 6.6.1 (a patched build, r10), at 0 K and without spin, in a neutral periodic cell, Ti₁₅GdO₃₁F. It has a cutoff of 600 eV, mostly the GW potentials, a correction for Pulay stress, and 8 k-points, moved a quarter of a step off Γ. The 4f shell of Gd is held in the core. The learned potential PET-MAD relaxed all 8 distinct arrangements of the added and missing atoms. It then searched for distortions from 178 shaken starts, and PBEsol relaxed its lowest 6 minima and went on from the lowest. The arrangements had two searches, of which the second and longer favoured symmetric ones, and replaced the first only if PBEsol put it 3 meV per formula unit lower. Each functional relaxed the atoms and the lattice itself, and went on downhill wherever a vibration at Γ was unstable, alone or with a strain, whose stiffness was taken from the learned potential. So only distortions with this cell's period were tried. PBEsol then relaxed the cell again from each minimum of a later search that had been lower, though by under 3 meV per formula unit. Its lowest may have another arrangement of the atoms, and the other functionals went on from that one. Each other phase has its own search and relaxations, in a cell and on a k-mesh of its own. The α-PbO₂-type cell had no test of its vibrations in DFT. HSE06's energies are for the r²SCAN+rVV10 structures, as PBEsol's on a fine k-mesh plus the hybrid's change from it on a coarse one.", "definitions": "A formula unit is that of the undoped host, TiO₂, with its share of any added or missing atoms. Energies have no zero-point or thermal part, and no surfaces. A cell's framework is the bonds of the cations on Ti's sites, up to 1.3 times each one's mean length. The cell counts as its phase while it keeps most of the ideal framework's bonds, gains few others, and keeps roughly its shape, so it may be tilted, distorted, or rebuilt around a dopant. Coordinations are Hoppe's effective ones.", "known_errors": ["Against measurements, where the first method is judged by marks that were set beforehand.", "The enthalpy from undoped rutile to anatase, brookite and α-PbO₂-type TiO₂, in r²SCAN+rVV10, PBEsol, the LDA and HSE06: 3 changes are off by 169%, 287%, 240% and 305% of their mean size (mark 50%); the sign is right in 0, 0, 0 and 0 of 3 (mark 100%). That misses.", "Every method here puts undoped anatase, brookite and α-PbO₂-type TiO₂ below rutile, though all three are measured to lie above it.", "In four cases, finer k-meshes moved these energies by up to 1.5 meV per formula unit (6% of that difference), and HSE06's by up to 4 meV (1% of that one).", "A doped cell is one arrangement, and not an average over them. So the arrangement, and the cell's shape, can decide the sign of a change, and of a trend with the share.", "The learned potential slightly favours polar forms. Of the first 135 cells that were searched again from another seed, two ended lower, by 1 and 4 meV per formula unit. "], "the anatase phase's energy over the rutile one's, in meV per formula unit": {"r²SCAN+rVV10": -8.3, "PBEsol": -67.0, "LDA": -37.3, "HSE06": -103.0, "methods_agree_on_the_sign": "yes"}, "the α-PbO₂-type phase's energy over the rutile one's, in meV per formula unit": {"r²SCAN+rVV10": -46.0, "PBEsol": -36.4, "LDA": -47.0, "HSE06": -23.7, "methods_agree_on_the_sign": "yes"}, "changes": {"from": "rutile TiO₂, stress-free", "the anatase phase's energy over the rutile one's, in meV per formula unit": {"r²SCAN+rVV10": -4.0, "PBEsol": -4.2, "LDA": -2.7, "HSE06": -11.7, "methods_agree_on_the_sign": "yes"}, "the α-PbO₂-type phase's energy over the rutile one's, in meV per formula unit": {"r²SCAN+rVV10": -19.4, "PBEsol": -14.0, "LDA": -18.5, "HSE06": -17.5, "methods_agree_on_the_sign": "yes"}}, "each_phase_in_r²SCAN+rVV10": {"rutile": {"space_group": "Cm", "a_b_c_A": [4.611, 4.613, 3.004], "volume_per_formula_unit_A3": 31.94, "mean_bond_A_and_coordination": {"Ti": [1.948, 5.7], "Gd": [2.21, 5.9]}, "framework's_bonds": {"ideal": 96, "lost": 0, "new": 0}, "largest_shift_from_an_ideal_site_A": 0.41, "HSE06_gap_eV": 3.49}, "anatase": {"space_group": "Pm", "a_b_c_A": [3.778, 3.803, 9.798], "volume_per_formula_unit_A3": 35.2, "mean_bond_A_and_coordination": {"Ti": [1.942, 5.8], "Gd": [2.218, 5.8]}, "framework's_bonds": {"ideal": 96, "lost": 1, "new": 0}, "largest_shift_from_an_ideal_site_A": 0.67, "HSE06_gap_eV": 3.7}, "α-PbO₂-type": {"space_group": "P1", "a_b_c_A": [4.593, 5.512, 4.933], "volume_per_formula_unit_A3": 31.22, "mean_bond_A_and_coordination": {"Ti": [1.939, 5.4], "Gd": [2.214, 5.9]}, "framework's_bonds": {"ideal": 96, "lost": 0, "new": 2}, "largest_shift_from_an_ideal_site_A": 0.38, "HSE06_gap_eV": 4.33}}, "notes_on_the_results": {"doubts": ["The α-PbO₂-type cell is partly rebuilt, since its framework has 2 bonds that the ideal phase lacks."]}, "run_times": ["a search with the learned potential PET-MAD, 3 runs (48 atoms): 199 to 261 s each on 16 vCPUs (AMD EPYC).", "a search with the learned potential PET-MAD, 3 runs (48 atoms): 302 to 402 s each on 32 vCPUs (AMD EPYC, Intel Xeon).", "PBEsol relaxation in VASP, 21 runs (48 atoms): 132 to 1,279 s each on 32 vCPUs (AMD EPYC, Intel Xeon).", "PBEsol forces on displaced atoms in VASP, 33 runs (48 atoms): 1,116 to 4,494 s each on 32 vCPUs (AMD EPYC, Intel Xeon).", "r²SCAN+rVV10 relaxation in VASP, 6 runs (48 atoms): 584 to 1,911 s each on 32 vCPUs (AMD EPYC, Intel Xeon).", "PBEsol permittivity and Born charges by perturbation theory in VASP, 5 runs (48 atoms): 1,983 to 7,837 s each on 32 vCPUs (AMD EPYC).", "r²SCAN+rVV10 forces on displaced atoms in VASP, 21 runs (48 atoms): 810 to 1,894 s each on 32 vCPUs (AMD EPYC, Intel Xeon).", "r²SCAN+rVV10 relaxation under constant forces in VASP, 6 runs (48 atoms): 1,758 to 3,534 s each on 32 vCPUs (AMD EPYC, Intel Xeon).", "PBEsol relaxation under constant forces in VASP, 3 runs (48 atoms): 900 to 1,218 s each on 32 vCPUs (AMD EPYC, Intel Xeon).", "LDA relaxation in VASP, 6 runs (48 atoms): 245 to 1,280 s each on 32 vCPUs (AMD EPYC, Intel Xeon).", "LDA forces on displaced atoms in VASP, 16 runs (48 atoms): 274 to 2,235 s each on 32 vCPUs (AMD EPYC, Intel Xeon).", "LDA permittivity and Born charges by perturbation theory in VASP, 2 runs (48 atoms): 2,715 to 3,538 s each on 32 vCPUs (AMD EPYC, Intel Xeon).", "LDA relaxation under constant forces in VASP, 3 runs (48 atoms): 1,009 to 1,253 s each on 32 vCPUs (AMD EPYC, Intel Xeon).", "r²SCAN+rVV10 levels on a fine mesh in VASP (48 atoms): 1,012 s on 32 vCPUs (Intel Xeon).", "PBEsol levels on a fine mesh in VASP, 4 runs (48 atoms): 660 to 1,022 s each on 32 vCPUs (AMD EPYC, Intel Xeon).", "LDA levels on a fine mesh in VASP (48 atoms): 881 s on 32 vCPUs (AMD EPYC).", "HSE06 single point in VASP, 3 runs (48 atoms): 1,787 to 2,342 s each on 32 vCPUs (AMD EPYC).", "dielectric-dependent hybrid single point in VASP (48 atoms): 1,582 s on 32 vCPUs (Intel Xeon)."]}